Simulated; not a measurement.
{"formula": "KLiO", "space_group": "Pnma", "property": "electric field gradients and quadrupole couplings", "method": {"name": "r²SCAN", "program": "dft", "known_error": "In our tests on 74 crystals, 83 quadrupole couplings of various elements lay typically 10% from the measured ones, and within 25% four times in five, though small ones can be far off."}, "notes": ["The gradients are for atoms at rest. Vzz is the tensor's principal value of largest size. A coupling is the size of eQVzz/h, for the isotope's tabulated quadrupole moment Q (Stone, IAEA, INDC(NDS)-0833, 2021).", "The remaining notes are on the crystal's structure and ground state.", "The gap in r²SCAN is typically 20 to 30% too narrow, by our tests."], "values": {"sites": {"K": {"Vzz_1e21_V_per_m2": -1.43, "asymmetry": 0.53, "isotope": "39K", "quadrupole_coupling_size_MHz": 2.08, "highest_NQR_line_MHz": 1.09}, "Li": {"Vzz_1e21_V_per_m2": 0.55, "asymmetry": 0.5, "Vzz_axis": "at 82° to its shortest bond (to O)", "isotope": "7Li", "quadrupole_coupling_size_MHz": 0.534, "highest_NQR_line_MHz": 0.278}, "O": {"Vzz_1e21_V_per_m2": 3.28, "asymmetry": 0.2, "isotope": "17O", "quadrupole_coupling_size_MHz": 2.03, "highest_NQR_line_MHz": 0.604}}}, "structure": {"cell": {"a": 6.255, "b": 3.433, "c": 8.334}, "sites": [["K", "4c", -0.0001, 0.25, 0.1798], ["Li", "4c", 0.3917, 0.25, 0.9972], ["O", "4c", 0.1932, 0.25, 0.5563]], "relaxed_in": "r²SCAN", "starting_structure": "a calculated one from the Open Quantum Materials Database"}, "ground_state": {"method": "r²SCAN", "program": "dft", "energy_above_hull_meV_per_atom": 11, "magnetic_order": "none"}, "run_times": {"this_property": ["r²SCAN single point with electric field gradients (12 atoms, 216 k-points): 5 s on 4 vCPUs (AMD EPYC)."]}}